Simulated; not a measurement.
{"formula": "Mg2CdSeS2", "space_group": "Cmc2_1", "property": "orbital make-up of the electronic states", "method": {"name": "r²SCAN+rVV10, with Löwdin's projections of the states", "program": "our DFT code", "known_error": "In our tests on 61 crystals, our DFT code and VASP agreed within 0.05 eV on a centre and 1 point on a share nine times in ten, but another choice of orbitals often changes a share by 10 to 60% of itself, and typically moves a centre by 0.1 eV, or by 0.3 for an early metal's d and 0.7 for a metal's p."}, "notes": ["Our DFT code projects the states on free atoms' orbitals, made orthogonal by Löwdin's method, and our own script averages over energy, so counts and shares are approximate.", "A shell's centre is the mean energy of the middle 80% of its filled states, over all its element's atoms, and its marks are the means around their 10% and 90% points. Its count includes its share of the bonds, so a formally empty shell has one too.", "In our tests against measurement (in arXiv:1505.05245 and arXiv:2007.11150), r²SCAN put the d states of Zn and Cd 1.6 to 3.2 eV too high.", "Energies are from the valence-band top, and states are counted down to −17 eV. A shell may have gaps between its marks, so its centre is a mean and needn't be a level. Weight in a distant band can pull a mark far out, and the centre too.", "The shares of the highest filled and the lowest empty state are means over any states that are degenerate with them. Those within 0.3 eV can differ, since a flatter band nearby can outweigh that state.", "These states are calculated without spin–orbit coupling, which would split Se 4p.", "The remaining notes are on the crystal's structure and ground state.", "The gap in r²SCAN+rVV10 is typically 20 to 30% too narrow, by our tests."], "caution": "Some of these results are doubtful; see the notes after them.", "structure": {"cell": {"a": 12.379, "b": 7.112, "c": 6.644}, "sites": [["Mg", "8b", 0.1739, 0.1601, 0], ["Cd", "4a", 0, 0.3201, 0.4829], ["Se", "4a", 0, 0.3205, 0.8823], ["S", "8b", 0.1735, 0.1604, 0.3684]], "relaxed_in": "r²SCAN+rVV10", "starting_structure": "a calculated one from the Alexandria database"}, "values": {"filled_shells": {"Cd 4d": {"electrons_per_atom": 10.0, "centre_eV": -7.16, "lower_mark_eV": -7.3, "upper_mark_eV": -7.0}, "Se 4p": {"electrons_per_atom": 5.3, "centre_eV": -1.23, "lower_mark_eV": -3.2, "upper_mark_eV": -0.2}, "S 3p": {"electrons_per_atom": 5.4, "centre_eV": -1.73, "lower_mark_eV": -3.2, "upper_mark_eV": -0.6}}, "shares_within_0.3_eV_of_the_valence_band_top_percent": {"Se 4p": 60, "S 3p": 34, "Cd 4d": 3, "the rest": 3}, "shares_within_0.3_eV_of_the_conduction_band_bottom_percent": {"S 3p": 6, "Se 4p": 4, "the rest": 91}, "shares_of_the_highest_filled_state_percent": {"S 3p": 55, "Se 4p": 40, "Cd 4d": 3, "the rest": 2}, "shares_of_the_lowest_empty_state_percent": {"S 3p": 3, "Se 4p": 2, "the rest": 95}}, "ground_state": {"method": "r²SCAN+rVV10", "program": "our DFT code", "energy_above_hull_meV_per_atom": 59, "magnetic_order": "none"}, "notes_on_the_results": {"notes": ["The rest of the states lies in shells that aren't named, such as most elements' outer s, or in no orbital, as between the atoms. At the conduction-band bottom it is so large that the named shells are a poor description. Most metals' empty p shells aren't projected on, so their neighbours' counts and shares take in part of that weight."]}, "run_times": {"this_property": ["Our DFT code, r²SCAN+rVV10 single point with density of states (12 atoms, 4×4×4 k-mesh, 9×9×9 k-mesh for the density of states): 30 s on 16 vCPUs (AMD EPYC)."]}}